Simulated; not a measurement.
{"formula": "CaV4O4(PO4)4", "space_group": "P-1", "property": "effective masses", "method": {"name": "r²SCAN+U without spin–orbit coupling or phonons, as the bare bands' conductivity masses, averaged over each edge's carriers at 300 K", "program": "The DFT code and BoltzTraP2 26.3.1"}, "notes": ["A carrier's mass is the harmonic mean over directions.", "The distance to the next band is the least at one k-point, among the states within 0.1 eV of the edge.", "A density-of-states mass is that of one band with both spins which would hold as many carriers.", "The moments are held in their order, which a real crystal may have lost at 300 K. Another order, even of nearly the same energy, can halve or double a heavy mass.", "These masses can depend strongly on the U, and with the same U two codes differed by a quarter in one of our tests. Real carriers in such a crystal may hop as small polarons, which are left out.", "Coordinates of k are in the reciprocal axes of the conventional cell.", "The remaining notes are on the crystal's structure and ground state.", "r²SCAN+U can choose the wrong magnetic order, or give one to a crystal that really has none.", "A U can give moments to a compound with one d electron that really has none, as it does the metal SrVO₃, and VO₂, whose ions really pair."], "caution": "Some of these results are doubtful; see the notes after them.", "structure": {"cell": {"a": 5.214, "b": 7.226, "c": 10.21, "alpha": 70.95, "beta": 76.1, "gamma": 69.73}, "sites": [["Ca", "1a", 0, 0, 0], ["V", "1b", 0, 0, 0.5], ["V", "1e", 0.5, 0.5, 0], ["V", "2i", 0.0746, 0.7043, 0.2836], ["P", "2i", 0.2963, 0.5777, 0.7097], ["P", "2i", 0.4239, 0.0364, 0.2193], ["O", "2i", 0.0062, 0.1946, 0.5736], ["O", "2i", 0.0951, 0.4948, 0.6732], ["O", "2i", 0.2233, 0.6487, 0.0965], ["O", "2i", 0.2211, 0.8073, 0.6377], ["O", "2i", 0.2476, 0.9404, 0.1753], ["O", "2i", 0.2603, 0.5446, 0.8692], ["O", "2i", 0.272, 0.0939, 0.7965], ["O", "2i", 0.3191, 0.0383, 0.3732], ["O", "2i", 0.4009, 0.2507, 0.1202], ["O", "2i", 0.4087, 0.5233, 0.3483]], "relaxed_in": "r²SCAN+U (U = 1 eV on V)", "starting_structure": "a calculated one from the Alexandria database"}, "values": {"electron_mass_mₑ": 3.0, "electron_masses_by_direction_mₑ": {"at 10° from [110]": 1.6, "at 10° from [1−10]": 3.1, "at 5° from the normal to the ab plane": 31}, "electron_density_of_states_mass_mₑ": 2.0, "effective_density_of_conduction_states_at_300_K_per_cm3": 7e+19, "conduction_bottom_at": "Γ", "distance_to_the_next_conduction_band_of_its_spin_eV": 0.22, "distance_to_the_conduction_bottom_of_the_other_spin_eV": 0.38, "hole_mass_mₑ": 2.5, "hole_masses_by_direction_mₑ": {"at 13° from [011]": 1.4, "at 9° from the normal to the bc plane": 2.7, "at 10° from [01−1]": 10}, "hole_density_of_states_mass_mₑ": 1.9, "effective_density_of_valence_states_at_300_K_per_cm3": 6.4e+19, "valence_top_at": "zone-boundary point k = (0.5, 0, 0.5)", "distance_to_the_next_valence_band_of_its_spin_eV": 0.28, "distance_to_the_valence_top_of_the_other_spin_eV": 1.42}, "ground_state": {"method": "r²SCAN+U", "program": "dft", "energy_above_hull_meV_per_atom": 81, "magnetic_order": "ferromagnetic", "kind_of_order_is_decided_in_this_method": false}, "notes_on_the_results": {"notes": ["The gap of these bands, 0.19 eV, is well under HSE06's, 1.52, but HSE06 can overstate the gaps of such compounds, so either may be the nearer.", "The real crystal may be a metal, without these band edges.", "The remaining notes are on the crystal's structure and ground state.", "The magnetic order is undecided, since the lowest states are too close to rank with confidence."], "on_the_method": {"known_error": "We have no test on magnets or on bands as narrow as its electrons', whose masses depend strongly on the functional and the U, and whose real carriers often hop as small polarons."}}, "run_times": {"this_property": ["r²SCAN+U single point with band energies, 5 runs (29 atoms, 120 k-points, spin-polarised): from 49 s (bands at 86 k-points) to 1.7 min (bands at 320 k-points) on 16 vCPUs (AMD EPYC), summing to 6.5 min.", "BoltzTraP2, band interpolation and Boltzmann transport (29 atoms, 6 bands, 563 irreducible k-points): 8 s on 4 vCPUs (Intel Xeon).", "Together these used 1.7 vCPU-hours."]}}